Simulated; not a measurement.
{"series": "Wet etching by water, with 1 further water molecule: SiF₃ bound to N", "what_changes": "the group that leaves", "about": "These values are gathered from the members' own records, and the series may have further members that aren't given here. A pair of members is compared in the methods that have both. The methods disagree on it if two put it in opposite orders, each by more than any stated margin, and it's otherwise too close to tell if one is within that margin. Signs are counted likewise. A percentage is null where the mean size is within the margin. Agreement between methods doesn't show that they're right.", "quantities": [{"quantity": "the free-energy barrier at 25 °C, in kJ/mol, as the largest rise from the separate reactants, their complex or an intermediate", "methods_and_checks": ["Each cluster is a free molecule, whose name gives the bond that breaks after a dash, or as atoms 1 and 2 of its SMILES, and one step's rate isn't a film's etch rate. The functionals' values are def2-TZVPD single points by PySCF 2.15.1, in SMD water unless another continuum is named, on B3LYP-D4's structures, which a learned potential proposed, and with B3LYP-D4's vibrations. Any CCSD(T) is Psi4 1.11's DLPNO, with MP2's correction to the basis limit and ωB97M-V's solvation. The separate reactants are the cluster alone, and the etchant with its waters, each at 1 mol/L but for water, which is pure. Every method's barrier is along the path whose top is the lowest found by ωB97M-V, though it may start from a minimum beside that path, and every method's highest free energy is on that same path, which needn't be the lowest by the other methods. These calculations missed their check against measurements. ωB97M-V's barriers are 13 kJ/mol (17%) off on average for molecules in water, and order 49 of 53 clearly different pairs rightly, but its differences are about as far off as the measured ones are large. Against films' etch rates it's 27 kJ/mol (30%) off for Si, Ge and their compounds, and 44 (54%) too low for metals' oxides. It orders only 24 of 35 clear pairs of films rightly, and wrongly makes nitride faster than silica in dilute HF, and Ge slower than Si in H₂O₂."], "members": [{"member": "SiF₃–NHSiH₃", "note": "Associative.", "ωB97M-V": 56.9, "PBE0-D3(BJ)": 55.7, "r²SCAN-D4": 47.9, "LC-ωPBE-D3(BJ)": 55.6, "CCSD(T)": 69.8, "ωB97M-V in C-PCM": 67.4}, {"member": "SiF₃–N(SiH₃)₂", "note": "Associative. Its record lists a doubt.", "ωB97M-V": 62.0, "PBE0-D3(BJ)": 60.4, "r²SCAN-D4": 52.0, "LC-ωPBE-D3(BJ)": 59.0, "CCSD(T)": 77.2, "ωB97M-V in C-PCM": 73.1}], "agreement": {"margin": 4.0, "all methods": {"on_each_member's_sign": {"agree": 2, "disagree": 0}, "on_each_pair's_order": {"agree": 0, "disagree": 0, "too_close_to_tell": 1}}, "PBE0-D3(BJ) against ωB97M-V": {"on_each_member's_sign": {"agree": 2, "disagree": 0}, "on_each_pair's_order": {"agree": 1, "disagree": 0}, "mean_difference": -1.4, "mean_absolute_difference_as_percent_of_the_mean_size": 2.4, "mean_absolute_difference_in_changes_between_members_as_percent_of_their_mean_size": 7.8}, "r²SCAN-D4 against ωB97M-V": {"on_each_member's_sign": {"agree": 2, "disagree": 0}, "on_each_pair's_order": {"agree": 1, "disagree": 0}, "mean_difference": -9.5, "mean_absolute_difference_as_percent_of_the_mean_size": 16.0, "mean_absolute_difference_in_changes_between_members_as_percent_of_their_mean_size": 19.6}, "LC-ωPBE-D3(BJ) against ωB97M-V": {"on_each_member's_sign": {"agree": 2, "disagree": 0}, "on_each_pair's_order": {"agree": 0, "disagree": 0, "too_close_to_tell": 1}, "mean_difference": -2.15, "mean_absolute_difference_as_percent_of_the_mean_size": 3.6, "mean_absolute_difference_in_changes_between_members_as_percent_of_their_mean_size": 33.3}, "CCSD(T) against ωB97M-V": {"on_each_member's_sign": {"agree": 2, "disagree": 0}, "on_each_pair's_order": {"agree": 1, "disagree": 0}, "mean_difference": 14.1, "mean_absolute_difference_as_percent_of_the_mean_size": 23.6, "mean_absolute_difference_in_changes_between_members_as_percent_of_their_mean_size": 45.1}, "ωB97M-V in C-PCM against ωB97M-V": {"on_each_member's_sign": {"agree": 2, "disagree": 0}, "on_each_pair's_order": {"agree": 1, "disagree": 0}, "mean_difference": 10.8, "mean_absolute_difference_as_percent_of_the_mean_size": 18.2, "mean_absolute_difference_in_changes_between_members_as_percent_of_their_mean_size": 11.8}}}, {"quantity": "the path's highest free energy above the separate reactants at 25 °C, in kJ/mol", "methods_and_checks": ["Each cluster is a free molecule, whose name gives the bond that breaks after a dash, or as atoms 1 and 2 of its SMILES, and one step's rate isn't a film's etch rate. The functionals' values are def2-TZVPD single points by PySCF 2.15.1, in SMD water unless another continuum is named, on B3LYP-D4's structures, which a learned potential proposed, and with B3LYP-D4's vibrations. Any CCSD(T) is Psi4 1.11's DLPNO, with MP2's correction to the basis limit and ωB97M-V's solvation. The separate reactants are the cluster alone, and the etchant with its waters, each at 1 mol/L but for water, which is pure. Every method's barrier is along the path whose top is the lowest found by ωB97M-V, though it may start from a minimum beside that path, and every method's highest free energy is on that same path, which needn't be the lowest by the other methods. These calculations missed their check against measurements. ωB97M-V's barriers are 13 kJ/mol (17%) off on average for molecules in water, and order 49 of 53 clearly different pairs rightly, but its differences are about as far off as the measured ones are large. Against films' etch rates it's 27 kJ/mol (30%) off for Si, Ge and their compounds, and 44 (54%) too low for metals' oxides. It orders only 24 of 35 clear pairs of films rightly, and wrongly makes nitride faster than silica in dilute HF, and Ge slower than Si in H₂O₂."], "members": [{"member": "SiF₃–NHSiH₃", "ωB97M-V": 56.9, "PBE0-D3(BJ)": 55.7, "r²SCAN-D4": 47.9, "LC-ωPBE-D3(BJ)": 55.6, "CCSD(T)": 69.8, "ωB97M-V in C-PCM": 67.4}, {"member": "SiF₃–N(SiH₃)₂", "ωB97M-V": 62.0, "PBE0-D3(BJ)": 60.4, "r²SCAN-D4": 52.0, "LC-ωPBE-D3(BJ)": 59.0, "CCSD(T)": 77.2, "ωB97M-V in C-PCM": 73.1}], "agreement": {"margin": 4.0, "all methods": {"on_each_member's_sign": {"agree": 2, "disagree": 0}, "on_each_pair's_order": {"agree": 0, "disagree": 0, "too_close_to_tell": 1}}, "PBE0-D3(BJ) against ωB97M-V": {"on_each_member's_sign": {"agree": 2, "disagree": 0}, "on_each_pair's_order": {"agree": 1, "disagree": 0}, "mean_difference": -1.4, "mean_absolute_difference_as_percent_of_the_mean_size": 2.4, "mean_absolute_difference_in_changes_between_members_as_percent_of_their_mean_size": 7.8}, "r²SCAN-D4 against ωB97M-V": {"on_each_member's_sign": {"agree": 2, "disagree": 0}, "on_each_pair's_order": {"agree": 1, "disagree": 0}, "mean_difference": -9.5, "mean_absolute_difference_as_percent_of_the_mean_size": 16.0, "mean_absolute_difference_in_changes_between_members_as_percent_of_their_mean_size": 19.6}, "LC-ωPBE-D3(BJ) against ωB97M-V": {"on_each_member's_sign": {"agree": 2, "disagree": 0}, "on_each_pair's_order": {"agree": 0, "disagree": 0, "too_close_to_tell": 1}, "mean_difference": -2.15, "mean_absolute_difference_as_percent_of_the_mean_size": 3.6, "mean_absolute_difference_in_changes_between_members_as_percent_of_their_mean_size": 33.3}, "CCSD(T) against ωB97M-V": {"on_each_member's_sign": {"agree": 2, "disagree": 0}, "on_each_pair's_order": {"agree": 1, "disagree": 0}, "mean_difference": 14.1, "mean_absolute_difference_as_percent_of_the_mean_size": 23.6, "mean_absolute_difference_in_changes_between_members_as_percent_of_their_mean_size": 45.1}, "ωB97M-V in C-PCM against ωB97M-V": {"on_each_member's_sign": {"agree": 2, "disagree": 0}, "on_each_pair's_order": {"agree": 1, "disagree": 0}, "mean_difference": 10.8, "mean_absolute_difference_as_percent_of_the_mean_size": 18.2, "mean_absolute_difference_in_changes_between_members_as_percent_of_their_mean_size": 11.8}}}, {"quantity": "the free energy of the whole reaction with the neutral reagent, between separate molecules with no explicit water at 25 °C, in kJ/mol", "methods_and_checks": ["Each cluster is a free molecule, whose name gives the bond that breaks after a dash, or as atoms 1 and 2 of its SMILES, and one step's rate isn't a film's etch rate. The functionals' values are def2-TZVPD single points by PySCF 2.15.1, in SMD water unless another continuum is named, on B3LYP-D4's structures, which a learned potential proposed, and with B3LYP-D4's vibrations. Any CCSD(T) is Psi4 1.11's DLPNO, with MP2's correction to the basis limit and ωB97M-V's solvation. The separate reactants are the cluster alone, and the etchant with its waters, each at 1 mol/L but for water, which is pure.", "Against eight measured equilibria, ωB97M-V's net reactions are 28 kJ/mol (109%) too favourable for the four in which HF replaces a borate's OH, and 6 (47%) off on average for the rest."], "members": [{"member": "SiF₃–NHSiH₃", "ωB97M-V": -30.4, "PBE0-D3(BJ)": -28.5, "r²SCAN-D4": -34.3, "LC-ωPBE-D3(BJ)": -26.5, "CCSD(T)": -30.7, "ωB97M-V in C-PCM": -35.9}, {"member": "SiF₃–N(SiH₃)₂", "ωB97M-V": -38.2, "PBE0-D3(BJ)": -36.5, "r²SCAN-D4": -42.2, "LC-ωPBE-D3(BJ)": -33.6, "CCSD(T)": -39.1, "ωB97M-V in C-PCM": -42.2}], "agreement": {"margin": 4.0, "all methods": {"on_each_member's_sign": {"agree": 2, "disagree": 0}, "on_each_pair's_order": {"agree": 1, "disagree": 0}}, "PBE0-D3(BJ) against ωB97M-V": {"on_each_member's_sign": {"agree": 2, "disagree": 0}, "on_each_pair's_order": {"agree": 1, "disagree": 0}, "mean_difference": 1.8, "mean_absolute_difference_as_percent_of_the_mean_size": 5.2, "mean_absolute_difference_in_changes_between_members_as_percent_of_their_mean_size": 2.6}, "r²SCAN-D4 against ωB97M-V": {"on_each_member's_sign": {"agree": 2, "disagree": 0}, "on_each_pair's_order": {"agree": 1, "disagree": 0}, "mean_difference": -3.95, "mean_absolute_difference_as_percent_of_the_mean_size": 11.5, "mean_absolute_difference_in_changes_between_members_as_percent_of_their_mean_size": 1.3}, "LC-ωPBE-D3(BJ) against ωB97M-V": {"on_each_member's_sign": {"agree": 2, "disagree": 0}, "on_each_pair's_order": {"agree": 1, "disagree": 0}, "mean_difference": 4.25, "mean_absolute_difference_as_percent_of_the_mean_size": 12.4, "mean_absolute_difference_in_changes_between_members_as_percent_of_their_mean_size": 9.0}, "CCSD(T) against ωB97M-V": {"on_each_member's_sign": {"agree": 2, "disagree": 0}, "on_each_pair's_order": {"agree": 1, "disagree": 0}, "mean_difference": -0.6, "mean_absolute_difference_as_percent_of_the_mean_size": 1.7, "mean_absolute_difference_in_changes_between_members_as_percent_of_their_mean_size": 7.7}, "ωB97M-V in C-PCM against ωB97M-V": {"on_each_member's_sign": {"agree": 2, "disagree": 0}, "on_each_pair's_order": {"agree": 1, "disagree": 0}, "mean_difference": -4.75, "mean_absolute_difference_as_percent_of_the_mean_size": 13.8, "mean_absolute_difference_in_changes_between_members_as_percent_of_their_mean_size": 19.2}}}]}